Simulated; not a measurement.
{"material": "amorphous Sc₀.₉Sn₀.₁O₁.₅₅ on monolayer WS₂", "family": "amorphous insulators on monolayer channels", "design": {"channel": "WS2", "host": "Sc", "guest": "Sn", "share": 0.1, "nitrogen": 0}, "what": "one periodic stack of amorphous Sc₀.₉Sn₀.₁O₁.₅₅ and monolayer WS₂, with two interfaces", "formula": "Sc42Sn5W12H8O77S24", "method": "A stack is periodic, with one perfect trigonal prismatic sheet of 12 formula units between the two faces of a film of the insulator. The film was melted and quenched alone by the learned potential PET-MAD, with every mass set to 25 u, and four hydrogens on each face, which extra anions balance (two H₂O in an oxide). Restraints kept it within 21 Å, the anions apart, and each hydrogen on an anion near its face. That potential, with D3's dispersion, laid the sheet on the film and set the stack's height. Then r²SCAN+rVV10 relaxed its atoms for up to about eight steps at Γ, and r²SCAN at one other k-point lined up the sheet and the film's middle by the potentials at their atoms. The insulator's edges are medians over 6 cells of the glass alone, which PET-MAD quenched and r²SCAN relaxed. They are from PBE0 with 1/ε∞ of exact exchange, in one snapshot of PET-MAD's zero-point and 300 K vibrations. The sheet is cut from the 2H crystal, as r²SCAN+rVV10 relaxes that. Its edges are the free sheet's in HSE06, each moved as spin–orbit coupling moves r²SCAN's. The code is our DFT code, but for the crystal, the spin–orbit shifts and the glass's ε∞, which are VASP's.", "check_against_measurements": {"summary": "This method failed its check, against 20 barriers for holes by photoemission on MoS₂ and WS₂ of one or more layers. A change of insulator was 1.31 eV off (root mean square), where 0.5 was allowed and predicting no change gives 1.28. The values were 1.0 eV off, and the worst, one each of TiO₂ and ZnO, 2.5 eV. Three changes of channel on silica were 0.95 eV off, against 0.57. Six conduction edges by internal photoemission were from 0.4 eV too low to 1.4 eV too high. These figures are from before hydrogen was tethered to the anions in the melt. The channel's gap, which the barrier for electrons subtracts, is unchecked, as are the density, the permittivity and the bonds.", "properties": {}}, "caveats": ["The barriers rest on the dipoles of the film's faces, which the potential and the assumed amount of hydrogen set, and the standard errors leave that out. The potential feels no long-range field, and nothing keeps a film unpolarised. So a stack's barriers are for the film's middle, between faces whose own can differ by 2 eV. An insulator that is grown on a sheet may meet it quite differently, and its screening of the sheet's gap isn't included.", "A stack has a gap if r²SCAN gives it over 0.3 eV at its one k-point. The others are averaged in, and the mean is unsound if they are the majority.", "By our own rule, a cell is partly crystallised if its cations' strongest Bragg peak is over half a perfect crystal's. Glassy ones have 0.15 to 0.4 of it, and some lie between.", "The hybrid's gaps of these glasses can miss those of real films by about 2 eV either way. Silica's is 9.9 eV against a measured 8.9 (Afanas'ev and Stesmans, 2000).", "The quick quench leaves defects in some films, such as molecules of water, or silicon with under four anions."], "this_stack": {"electron_barrier_ev": 2.053, "hole_barrier_ev": 1.273, "r2scan_gap_at_one_k_point_ev": 2.303}, "mean_of_all_stacks": {"electron_barrier_ev": 2.176, "hole_barrier_ev": 1.15, "percent_with_a_gap": 75.0}, "partly_crystallised": false, "strongest_bragg_peak_of_the_cations": 0.288, "closest_pair_across_without_hydrogen": {"atoms": "S–O", "angstrom": 2.89}, "hydrogens_on_no_anion": 0, "oxygens_with_two_or_more_hydrogens": 0, "quench_ps": 14.4, "structure_from_learned_potential": {"lattice_angstrom": [[10.97, 0.0, 0.0], [-5.485, 9.5, 0.0], [0.0, 0.0, 23.377]], "sites_fractional": [["W", 0.1641, 0.6772, 0.0545], ["S", 0.8309, 0.3467, 0.9903], ["S", 0.8306, 0.3443, 0.1227], ["W", 0.3312, 0.0111, 0.0555], ["S", 0.9967, 0.6773, 0.9882], ["S", 0.9992, 0.6784, 0.1222], ["W", 0.1627, 0.1755, 0.0552], ["S", 0.831, 0.844, 0.9886], ["S", 0.8309, 0.8443, 0.1221], ["W", 0.3306, 0.5105, 0.0546], ["S", 0.9962, 0.1771, 0.9888], ["S", 0.9965, 0.1769, 0.1219], ["W", 0.497, 0.8437, 0.0551], ["S", 0.1618, 0.5077, 0.9887], ["S", 0.1657, 0.5123, 0.121], ["W", 0.4975, 0.3436, 0.0554], ["S", 0.1648, 0.01, 0.9889], ["S", 0.1638, 0.0107, 0.1224], ["W", 0.6637, 0.6767, 0.0555], ["S", 0.3297, 0.3417, 0.9889], ["S", 0.3284, 0.3433, 0.1213], ["W", 0.8299, 0.01, 0.0552], ["S", 0.4979, 0.6777, 0.9883], ["S", 0.4961, 0.6765, 0.1219], ["W", 0.6632, 0.1777, 0.0556], ["S", 0.3308, 0.8446, 0.988], ["S", 0.3302, 0.8433, 0.1218], ["W", 0.8305, 0.5119, 0.0563], ["S", 0.4978, 0.1773, 0.9884], ["S", 0.4965, 0.1777, 0.1221], ["W", 0.9977, 0.844, 0.0552], ["S", 0.6642, 0.5106, 0.9887], ["S", 0.6627, 0.5104, 0.1228], ["W", 0.9969, 0.3441, 0.0561], ["S", 0.664, 0.0112, 0.9887], ["S", 0.6637, 0.0107, 0.1219], ["O", 0.6265, 0.3645, 0.5165], ["O", 0.1509, 0.11, 0.505], ["O", 0.2388, 0.0698, 0.7378], ["O", 0.1074, 0.8575, 0.4391], ["Sc", 0.7643, 0.0199, 0.6538], ["Sc", 0.5368, 0.637, 0.4303], ["O", 0.6499, 0.4947, 0.6379], ["O", 0.5475, 0.5327, 0.3654], ["Sc", 0.2052, 0.7774, 0.8373], ["O", 0.7451, 0.7032, 0.4369], ["Sc", 0.514, 0.4193, 0.5719], ["Sn", 0.9691, 0.3552, 0.5918], ["Sc", 0.438, 0.0761, 0.6203], ["Sc", 0.0905, 0.9064, 0.6877], ["Sc", 0.0201, 0.1702, 0.3452], ["O", 0.4196, 0.4019, 0.2519], ["Sc", 0.7076, 0.0771, 0.8111], ["O", 0.8123, 0.9804, 0.8245], ["Sc", 0.1898, 0.4281, 0.8298], ["O", 0.0339, 0.4942, 0.3579], ["O", 0.403, 0.1366, 0.3106], ["O", 0.7954, 0.1439, 0.7312], ["Sc", 0.0654, 0.8964, 0.527], ["O", 0.9912, 0.3763, 0.8004], ["Sc", 0.7438, 0.5619, 0.3768], ["Sc", 0.2517, 0.433, 0.2676], ["O", 0.7233, 0.8913, 0.5841], ["O", 0.4468, 0.5541, 0.6184], ["O", 0.8405, 0.4849, 0.7252], ["O", 0.5572, 0.5983, 0.5173], ["Sc", 0.7262, 0.2758, 0.706], ["O", 0.3958, 0.4887, 0.8655], ["O", 0.5555, 0.98, 0.6361], ["Sc", 0.9305, 0.1189, 0.4955], ["O", 0.7249, 0.5045, 0.8371], ["O", 0.8717, 0.5237, 0.431], ["Sn", 0.6385, 0.1923, 0.317], ["Sc", 0.378, 0.2707, 0.7061], ["O", 0.3863, 0.2321, 0.6166], ["O", 0.9931, 0.867, 0.7778], ["O", 0.7861, 0.2132, 0.8831], ["Sc", 0.8569, 0.603, 0.6432], ["O", 0.9511, 0.5283, 0.5904], ["O", 0.8522, 0.2497, 0.3249], ["Sc", 0.8106, 0.8846, 0.7549], ["O", 0.0985, 0.9768, 0.6076], ["O", 0.8441, 0.999, 0.3769], ["O", 0.0278, 0.0121, 0.8887], ["O", 0.5066, 0.9612, 0.7872], ["O", 0.6441, 0.207, 0.2313], ["O", 0.248, 0.7605, 0.7619], ["O", 0.9418, 0.0381, 0.6981], ["O", 0.237, 0.6896, 0.4209], ["O", 0.3156, 0.3524, 0.5368], ["Sc", 0.1779, 0.7032, 0.6143], ["Sc", 0.6129, 0.6435, 0.6825], ["Sc", 0.4469, 0.1106, 0.7862], ["O", 0.2455, 0.6282, 0.8736], ["O", 0.7792, 0.2255, 0.6264], ["O", 0.8415, 0.7493, 0.6869], ["Sc", 0.8299, 0.3966, 0.8366], ["Sc", 0.8913, 0.3465, 0.4163], ["Sc", 0.1818, 0.1836, 0.5893], ["Sc", 0.2496, 0.2765, 0.454], ["Sc", 0.5268, 0.1826, 0.4656], ["O", 0.41, 0.9899, 0.4215], ["O", 0.4522, 0.4796, 0.7244], ["O", 0.993, 0.1879, 0.5756], ["Sc", 0.9278, 0.8795, 0.4036], ["Sc", 0.066, 0.6936, 0.3825], ["O", 0.6783, 0.2027, 0.4088], ["O", 0.6818, 0.6713, 0.7728], ["O", 0.2194, 0.8418, 0.333], ["O", 0.3286, 0.4985, 0.4515], ["O", 0.2367, 0.5068, 0.756], ["O", 0.1737, 0.797, 0.543], ["O", 0.3209, 0.6153, 0.3178], ["O", 0.2428, 0.3477, 0.3476], ["O", 0.0064, 0.6219, 0.8194], ["O", 0.465, 0.0458, 0.5332], ["O", 0.634, 0.8412, 0.7043], ["Sc", 0.7477, 0.7644, 0.5282], ["Sn", 0.9394, 0.4463, 0.2717], ["Sc", 0.434, 0.8584, 0.7083], ["O", 0.0408, 0.2708, 0.4282], ["O", 0.0992, 0.4454, 0.2328], ["O", 0.434, 0.2835, 0.7938], ["O", 0.5647, 0.9865, 0.324], ["Sc", 0.5849, 0.9463, 0.5514], ["Sc", 0.3827, 0.8102, 0.3493], ["O", 0.0903, 0.2058, 0.2624], ["Sc", 0.0169, 0.2328, 0.7324], ["Sc", 0.26, 0.0134, 0.3797], ["O", 0.6461, 0.3757, 0.3302], ["O", 0.3154, 0.6825, 0.6658], ["Sc", 0.2149, 0.5066, 0.3871], ["Sc", 0.8555, 0.6486, 0.7767], ["O", 0.5137, 0.1791, 0.7003], ["Sc", 0.3557, 0.5596, 0.5384], ["O", 0.1796, 0.5043, 0.5836], ["O", 0.8716, 0.6944, 0.5537], ["O", 0.7231, 0.0385, 0.4853], ["O", 0.9082, 0.9271, 0.4887], ["Sc", 0.8355, 0.4985, 0.5158], ["Sc", 0.671, 0.9974, 0.4004], ["Sc", 0.4398, 0.3427, 0.3355], ["O", 0.0435, 0.4027, 0.6791], ["O", 0.4187, 0.7679, 0.5281], ["O", 0.2911, 0.9094, 0.6569], ["Sc", 0.0756, 0.5638, 0.7417], ["O", 0.9026, 0.35, 0.5053], ["O", 0.6679, 0.2432, 0.795], ["O", 0.912, 0.7266, 0.3483], ["O", 0.1328, 0.2273, 0.8011], ["O", 0.2769, 0.9915, 0.845], ["O", 0.1088, 0.0653, 0.3758], ["O", 0.5242, 0.8015, 0.4074], ["O", 0.0547, 0.7011, 0.6801], ["Sc", 0.312, 0.8394, 0.4819], ["Sn", 0.2776, 0.4873, 0.6717], ["Sc", 0.539, 0.4856, 0.8088], ["Sn", 0.1398, 0.05, 0.8164], ["O", 0.3942, 0.2336, 0.4187], ["O", 0.1994, 0.2784, 0.6731], ["H", 0.3714, 0.0971, 0.2732], ["H", 0.4954, 0.4307, 0.2251], ["H", 0.6375, 0.1231, 0.2151], ["H", 0.0285, 0.1963, 0.2314], ["H", 0.9377, 0.9982, 0.8727], ["H", 0.3402, 0.655, 0.8849], ["H", 0.858, 0.2019, 0.9017], ["H", 0.399, 0.4565, 0.9036]]}, "structure_after_r2scan": {"lattice_angstrom": [[10.97, 0.0, 0.0], [-5.485, 9.5, 0.0], [0.0, 0.0, 23.377]], "sites_fractional": [["W", 0.1933, 0.7027, 0.0586], ["S", 0.8611, 0.3731, 0.9917], ["S", 0.8596, 0.3705, 0.1251], ["W", 0.3599, 0.0366, 0.0581], ["S", 0.0273, 0.7035, 0.991], ["S", 0.0274, 0.7041, 0.1257], ["W", 0.192, 0.201, 0.0574], ["S", 0.8594, 0.8686, 0.9907], ["S", 0.8603, 0.8704, 0.1252], ["W", 0.3606, 0.5365, 0.0578], ["S", 0.0258, 0.2037, 0.9904], ["S", 0.0259, 0.2019, 0.1245], ["W", 0.5258, 0.8687, 0.0582], ["S", 0.1923, 0.5348, 0.9919], ["S", 0.1956, 0.5361, 0.1254], ["W", 0.5278, 0.3692, 0.0579], ["S", 0.1938, 0.0357, 0.9905], ["S", 0.1933, 0.0366, 0.1253], ["W", 0.6931, 0.7033, 0.0584], ["S", 0.3603, 0.3682, 0.9915], ["S", 0.3593, 0.3681, 0.1237], ["W", 0.8594, 0.0356, 0.0574], ["S", 0.527, 0.7033, 0.9906], ["S", 0.5261, 0.7025, 0.1255], ["W", 0.6932, 0.2037, 0.0577], ["S", 0.3591, 0.8691, 0.991], ["S", 0.3599, 0.8699, 0.1254], ["W", 0.8605, 0.538, 0.0587], ["S", 0.5268, 0.2027, 0.9903], ["S", 0.5268, 0.2029, 0.1252], ["W", 0.027, 0.8703, 0.0579], ["S", 0.694, 0.5373, 0.9912], ["S", 0.6926, 0.5363, 0.1257], ["W", 0.0265, 0.37, 0.0587], ["S", 0.6916, 0.0353, 0.9911], ["S", 0.6932, 0.0363, 0.1245], ["O", 0.6088, 0.357, 0.5147], ["O", 0.1138, 0.0936, 0.5127], ["O", 0.243, 0.07, 0.7381], ["O", 0.0932, 0.8429, 0.4361], ["Sc", 0.7705, 0.0344, 0.6475], ["Sc", 0.5233, 0.6028, 0.4241], ["O", 0.6444, 0.4869, 0.6379], ["O", 0.5309, 0.4712, 0.3649], ["Sc", 0.203, 0.78, 0.836], ["O", 0.7295, 0.6708, 0.4316], ["Sc", 0.5024, 0.4119, 0.5738], ["Sn", 0.9694, 0.3605, 0.5945], ["Sc", 0.4377, 0.0754, 0.6189], ["Sc", 0.1026, 0.8994, 0.6892], ["Sc", 0.9942, 0.1445, 0.3482], ["O", 0.3689, 0.3869, 0.2546], ["Sc", 0.7118, 0.0811, 0.8088], ["O", 0.8281, 0.995, 0.8173], ["Sc", 0.1865, 0.4281, 0.8299], ["O", 0.0046, 0.4567, 0.3601], ["O", 0.4103, 0.148, 0.3074], ["O", 0.7917, 0.1443, 0.727], ["Sc", 0.0462, 0.8819, 0.5292], ["O", 0.989, 0.3741, 0.7984], ["Sc", 0.7341, 0.5171, 0.3787], ["Sc", 0.2114, 0.4387, 0.266], ["O", 0.7461, 0.9284, 0.5635], ["O", 0.4445, 0.553, 0.6173], ["O", 0.8401, 0.4877, 0.7261], ["O", 0.5446, 0.5854, 0.513], ["Sc", 0.7225, 0.2784, 0.7061], ["O", 0.389, 0.4825, 0.8653], ["O", 0.5576, 0.9785, 0.6272], ["Sc", 0.9068, 0.0871, 0.5066], ["O", 0.7238, 0.5059, 0.8377], ["O", 0.8718, 0.5099, 0.4359], ["Sn", 0.6131, 0.1766, 0.3217], ["Sc", 0.3802, 0.2693, 0.7069], ["O", 0.3775, 0.2244, 0.6169], ["O", 0.996, 0.869, 0.776], ["O", 0.7873, 0.2155, 0.883], ["Sc", 0.853, 0.5976, 0.6457], ["O", 0.9475, 0.5321, 0.5896], ["O", 0.8171, 0.1922, 0.3446], ["Sc", 0.8144, 0.8884, 0.7487], ["O", 0.0908, 0.9639, 0.6097], ["O", 0.8246, 0.9515, 0.3595], ["O", 0.0348, 0.0169, 0.889], ["O", 0.512, 0.9612, 0.7835], ["O", 0.7141, 0.2079, 0.2405], ["O", 0.246, 0.7705, 0.7596], ["O", 0.9414, 0.043, 0.6933], ["O", 0.2245, 0.6741, 0.422], ["O", 0.2978, 0.3434, 0.5417], ["Sc", 0.175, 0.6976, 0.6123], ["Sc", 0.6143, 0.6424, 0.6828], ["Sc", 0.447, 0.1078, 0.7862], ["O", 0.2425, 0.6301, 0.872], ["O", 0.7742, 0.2357, 0.6263], ["O", 0.8387, 0.7461, 0.6866], ["Sc", 0.8305, 0.3981, 0.8356], ["Sc", 0.8566, 0.3026, 0.4298], ["Sc", 0.1661, 0.172, 0.597], ["Sc", 0.2212, 0.2613, 0.4647], ["Sc", 0.497, 0.1782, 0.465], ["O", 0.4003, 0.9777, 0.419], ["O", 0.4498, 0.4799, 0.7243], ["O", 0.9807, 0.1839, 0.5842], ["Sc", 0.9103, 0.8472, 0.3954], ["Sc", 0.0506, 0.6685, 0.3832], ["O", 0.6445, 0.244, 0.4041], ["O", 0.6794, 0.6742, 0.7721], ["O", 0.2059, 0.8234, 0.3328], ["O", 0.3169, 0.4791, 0.4498], ["O", 0.2415, 0.518, 0.7582], ["O", 0.1651, 0.7954, 0.5423], ["O", 0.2963, 0.598, 0.3201], ["O", 0.2001, 0.3328, 0.343], ["O", 0.0056, 0.6208, 0.819], ["O", 0.4507, 0.0405, 0.5302], ["O", 0.6399, 0.8428, 0.6949], ["Sc", 0.7332, 0.7532, 0.5196], ["Sn", 0.8994, 0.3623, 0.2863], ["Sc", 0.4354, 0.8591, 0.7051], ["O", 0.0233, 0.2423, 0.4334], ["O", 0.0552, 0.4699, 0.236], ["O", 0.4412, 0.2861, 0.792], ["O", 0.544, 0.973, 0.3221], ["Sc", 0.5811, 0.9566, 0.5426], ["Sc", 0.3674, 0.7947, 0.3525], ["O", 0.0246, 0.2245, 0.2644], ["Sc", 0.0131, 0.2306, 0.7328], ["Sc", 0.2378, 0.9881, 0.3799], ["O", 0.7368, 0.3905, 0.308], ["O", 0.3141, 0.6795, 0.6645], ["Sc", 0.1904, 0.4862, 0.392], ["Sc", 0.8533, 0.6505, 0.7788], ["O", 0.5105, 0.172, 0.6993], ["Sc", 0.3518, 0.5591, 0.5384], ["O", 0.1726, 0.5104, 0.5772], ["O", 0.8573, 0.691, 0.5514], ["O", 0.725, 0.069, 0.4668], ["O", 0.89, 0.9084, 0.4763], ["Sc", 0.8212, 0.4907, 0.5185], ["Sc", 0.6711, 0.9709, 0.3891], ["Sc", 0.3668, 0.3086, 0.3376], ["O", 0.0503, 0.407, 0.6787], ["O", 0.4198, 0.7702, 0.524], ["O", 0.2938, 0.9066, 0.6555], ["Sc", 0.0775, 0.5672, 0.7412], ["O", 0.8868, 0.3388, 0.512], ["O", 0.6685, 0.2437, 0.7942], ["O", 0.8946, 0.685, 0.3462], ["O", 0.1379, 0.2315, 0.7998], ["O", 0.2775, 0.9932, 0.8449], ["O", 0.0929, 0.0386, 0.3598], ["O", 0.5215, 0.7766, 0.4017], ["O", 0.0545, 0.6952, 0.6784], ["Sc", 0.3002, 0.832, 0.4819], ["Sn", 0.2846, 0.4888, 0.6766], ["Sc", 0.5384, 0.488, 0.8093], ["Sn", 0.1402, 0.0522, 0.8157], ["O", 0.3474, 0.2051, 0.4196], ["O", 0.2011, 0.2797, 0.676], ["H", 0.3767, 0.1073, 0.27], ["H", 0.4555, 0.4356, 0.2334], ["H", 0.7111, 0.1263, 0.2236], ["H", 0.981, 0.1822, 0.2284], ["H", 0.9456, 0.0052, 0.8737], ["H", 0.3373, 0.6557, 0.883], ["H", 0.861, 0.2042, 0.9002], ["H", 0.3862, 0.4361, 0.9009]]}, "definitions": "The barrier for holes is the channel's valence edge less the insulator's, and that for electrons is the insulator's conduction edge less the channel's. By our own rule, the glass's valence edge passes over one filled level for every 20 anions, which in oxides usually puts it 0.2 to 0.7 eV under the highest, and with nitrogen can put it further. Its conduction edge passes over up to as many empty levels that are spread over fewer than ten atoms.", "run_times": ["r²SCAN and HSE06 on the channel in our DFT code, 2 runs (3 to 12 atoms): 22 to 28 s each on 16 vCPUs (AMD EPYC, Intel Xeon).", "melt, quench and vibrations of the glass with PET-MAD, 6 runs (107 atoms): 2,195 to 3,935 s each on 4 vCPUs (AMD EPYC).", "r²SCAN relaxation of the glass in our DFT code, 6 runs (107 atoms): 68 to 383 s each on 16 vCPUs (AMD EPYC).", "levels of the glass in our DFT code, once with HSE06 and twice with dielectric-dependent PBE0, 6 runs (107 atoms): 268 to 546 s each on 16 vCPUs (AMD EPYC, Intel Xeon).", "melt and quench of the film with PET-MAD, 16 runs (132 atoms): 838 to 2,862 s each on 4 vCPUs (AMD EPYC, Intel Xeon).", "relaxation of the sheet on the film with PET-MAD and D3, 16 runs (168 atoms): 431 to 943 s each on 4 vCPUs (AMD EPYC).", "r²SCAN+rVV10 relaxation of the stack in our DFT code, 16 runs (168 atoms): 78 to 245 s each on 16 vCPUs (AMD EPYC, Intel Xeon)."]}